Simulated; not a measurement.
{"formula": "Ta2Ga3Al3", "space_group": "P-4m2", "property": "electric field gradients and quadrupole couplings", "method": {"name": "r²SCAN", "program": "dft", "known_error": "In our tests on 74 crystals, 83 quadrupole couplings of various elements lay typically 10% from the measured ones, and within 25% four times in five, though small ones can be far off."}, "notes": ["The gradients are for atoms at rest. Vzz is the tensor's principal value of largest size. A coupling is the size of eQVzz/h, for the isotope's tabulated quadrupole moment Q (Stone, IAEA, INDC(NDS)-0833, 2021). A site's number counts its element's sites in the structure's order.", "Spin–orbit coupling is left out, which can move the gradients at and beside Ta. In our tests it moved some heavy elements' by next to nothing, and Bi's in Bi₂Se₃ by over half."], "caution": "Some of these results are doubtful; see the notes after them.", "structure": {"cell": {"a": 3.804, "c": 8.614}, "sites": [["Ta", "2g", 0, 0.5, 0.2497], ["Ga", "1a", 0, 0, 0], ["Ga", "2g", 0, 0.5, 0.7428], ["Al", "1b", 0.5, 0.5, 0], ["Al", "1c", 0.5, 0.5, 0.5], ["Al", "1d", 0, 0, 0.5]], "relaxed_in": "r²SCAN", "starting_structure": "a calculated one, made by putting other elements into a structure from the Materials Project or the Crystallography Open Database and relaxing it with the learned potential PET-OMat"}, "values": {"sites": {"Ta": {"Vzz_1e21_V_per_m2": -22.7, "asymmetry": 0.12, "isotope": "181Ta", "quadrupole_coupling_size_MHz": 1740, "highest_NQR_line_MHz": 372}, "Ga1": {"Vzz_1e21_V_per_m2": -0.31, "asymmetry": 0.0, "isotope": "69Ga", "quadrupole_coupling_size_MHz": 1.26, "highest_NQR_line_MHz": 0.631}, "Ga2": {"Vzz_1e21_V_per_m2": 13.2, "asymmetry": 0.11, "isotope": "69Ga", "quadrupole_coupling_size_MHz": 54.8, "highest_NQR_line_MHz": 27.4}, "Al1": {"Vzz_1e21_V_per_m2": -1.18, "asymmetry": 0.0, "Vzz_axis": "along c", "isotope": "27Al", "quadrupole_coupling_size_MHz": 4.18, "highest_NQR_line_MHz": 1.25}, "Al2": {"Vzz_1e21_V_per_m2": -0.39, "asymmetry": 0.0, "Vzz_axis": "along c", "isotope": "27Al", "quadrupole_coupling_size_MHz": 1.38, "highest_NQR_line_MHz": 0.413}, "Al3": {"Vzz_1e21_V_per_m2": -0.39, "asymmetry": 0.0, "Vzz_axis": "along c", "isotope": "27Al", "quadrupole_coupling_size_MHz": 1.4, "highest_NQR_line_MHz": 0.419}}}, "ground_state": {"method": "r²SCAN", "program": "dft", "energy_above_hull_meV_per_atom": 0, "magnetic_order": "none"}, "notes_on_the_results": {"notes": ["By Löwdin's projections, Al1's p orbital along the axis of Vzz holds 0.76 electrons, and the two across it 0.67 each on average; Al2's p orbital along the axis of Vzz holds 0.76 electrons, and the two across it 0.71 each on average; Al3's p orbital along the axis of Vzz holds 0.76 electrons, and the two across it 0.71 each on average. These counts move charge from anions to cations, so they compare only between sites with like neighbours, and to about 0.03 electron. In our tests an imbalance of under 0.2 electron followed the gradient poorly.", "At Ta, Ga1 and Ga2, a coarser mesh of k-points may change the gradient by up to a quarter, or by 0.04 × 10²¹ V/m² where it is small."]}, "run_times": {"this_property": ["r²SCAN single point with electric field gradients (8 atoms, 3,150 k-points): 15 s on 16 vCPUs (Intel Xeon).", "r²SCAN single point with electric field gradients (8 atoms, 1,440 k-points): 33 s on 4 vCPUs (AMD EPYC).", "r²SCAN single point (8 atoms, 648 k-points): 22 s on 4 vCPUs (AMD EPYC).", "Together these used 7.7 vCPU-minutes."]}}